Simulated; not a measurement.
{"formula": "TiCoRhZn", "space_group": "F-43m", "property": "relaxed structure and formation energy", "method": {"name": "r²SCAN", "program": "dft", "known_error": "On magnetic metals in our tests, it missed measured formation enthalpies by 0.08 eV per atom and volumes by 2% on average. Its competing phases and elements may have used any of our builds. Put on one zero, their energies agreed within 0.13 meV per atom in nine of ten, but about one magnetic run in fifty ended in another state."}, "notes": ["A learned potential took the relaxation's first steps, and DFT finished it. No distortion of lower symmetry was looked for, except any that an order of spins or orbitals brings, so the crystal may be unstable against one.", "In our tests the cohesive energies of 22 transition metals missed by 0.4 eV per atom on average, and a compound carries its elements' errors in proportion.", "The states at the Fermi level are averaged over about 0.1 eV.", "Our list of phases has no other structure of this formula, so none was compared.", "r²SCAN puts the magnetic metals Cr, Fe and Co too low in energy beside many of their compounds, so one that has been made can seem unstable, most of all where that element is among its competing phases. In our tests, the formation energies of CoSb, Co₂P, Zr₂Co, HfCo₂, FeGe, FeSi and Cr₃Si lay about 0.1 to 0.2 eV per atom above measured ones, but those of Pt's alloys with Cr or Fe (CrPt₃, FePt, FePt₃ and Fe₃Pt) lay about as far below.", "r²SCAN can give a metal moments that are too large, or that the real one lacks, and can choose the wrong order."], "structure": {"cell": {"a": 5.923}, "sites": [["Ti", "4a", 0, 0, 0], ["Co", "4c", 0.25, 0.25, 0.25], ["Rh", "4d", 0.75, 0.75, 0.75], ["Zn", "4b", 0.5, 0.5, 0.5]], "relaxed_in": "r²SCAN", "before_relaxation": {"source": "a calculated one from the Open Quantum Materials Database", "space_group": "F-43m", "cell": {"a": 5.953}, "sites": [["Ti", "4a", 0, 0, 0], ["Co", "4c", 0.25, 0.25, 0.25], ["Rh", "4d", 0.75, 0.75, 0.75], ["Zn", "4b", 0.5, 0.5, 0.5]]}}, "values": {"formation_energy_eV_per_atom": -0.538, "energy_above_hull_meV_per_atom": 34, "cohesive_energy_eV_per_atom": 4.62, "band_gap_eV": 0.0, "states_at_fermi_level_per_eV_per_atom": 0.22, "unenhanced_sommerfeld_coefficient_mJ_per_K2_per_mol_of_atoms": 0.53, "density_g_per_cm3": 8.79, "volume_Å3_per_atom": 12.99, "magnetic_order": "antiferromagnetic", "kind_of_order_is_decided_in_this_method": true, "net_moment_μB_per_formula_unit": 0.0, "dimensions_of_bonding": 3, "is_polar": false, "nearest_neighbours_Å": {"Co–Zn": 2.56, "Ti–Co": 2.56, "Ti–Rh": 2.56}, "neighbours": {"Ti": "4 Co at 2.56 Å, 4 Rh at 2.56 Å and 6 Zn at 2.96 Å", "Co": "4 Zn at 2.56 Å, 4 Ti at 2.56 Å and 6 Rh at 2.96 Å", "Rh": "4 Ti at 2.56 Å, 4 Zn at 2.56 Å and 6 Co at 2.96 Å", "Zn": "4 Co at 2.56 Å, 4 Rh at 2.56 Å and 6 Ti at 2.96 Å"}, "lowest_mixture_of_other_formulas": [{"formula": "TiCo2Zn", "space_group": "Fm-3m", "share_of_atoms": 0.5, "formation_energy_eV_per_atom": -0.288, "structure_is_from": "the Materials Project"}, {"formula": "TiRh2Zn", "space_group": "Fm-3m", "share_of_atoms": 0.5, "formation_energy_eV_per_atom": -0.856, "structure_is_from": "the Materials Project"}], "energy_above_that_mixture_meV_per_atom": 34}, "notes_on_the_results": {"notes": ["The hull is built from a list of measured and predicted phases of these elements, in the same method. Most of those were relaxed by a learned potential and then loosely by DFT, which in a few left the potential's cell as it was. Where a further search of such a phase's structure and magnetic order ended lower and lowers the hull, that result counts.", "The formation energy is relative to ω-Ti (lower in r²SCAN than its usual form), ferromagnetic fcc Co (lower in r²SCAN than its usual form), fcc Rh and hcp Zn.", "Its electrons could fill whole bands, but these overlap the next by at least 0.88 eV."]}, "run_times": {"relaxation_and_ground_state": ["The learned potential PET-OMat, first guess at the structure, which DFT may not use (4 atoms): 8 s on 4 vCPUs (AMD EPYC).", "r²SCAN single point, 8 runs: from 5 s (4 atoms, 1,024 k-points, light settings) to 52 s (8 atoms, 864 k-points, spin-polarised) on 4 vCPUs (AMD EPYC), summing to 2.6 min.", "r²SCAN single point, 4 runs (16 atoms, spin-polarised): from 10 s (256 k-points, light settings) to 58 s (1,024 k-points) on 16 vCPUs (AMD EPYC), summing to 95 s.", "r²SCAN relaxation (4 atoms, 9×9×9 k-mesh, spin-polarised, 5 steps): 14 s on 4 vCPUs (AMD EPYC).", "r²SCAN relaxation (4 atoms, 16×16×16 k-mesh, spin-polarised, 5 steps): 32 s on 16 vCPUs (AMD EPYC).", "r²SCAN single point with band energies (8 atoms, 864 k-points, bands at 207 k-points, spin-polarised): 19 s on 16 vCPUs (AMD EPYC).", "Together these used 51 vCPU-minutes."]}}